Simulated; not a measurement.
{"formula": "VNi3Pt6", "space_group": "P2_1/m", "property": "orbital make-up of the electronic states", "method": {"name": "r²SCAN, with Löwdin's projections of the states", "program": "our DFT code", "known_error": "In our tests on 61 crystals, our DFT code and VASP agreed within 0.05 eV on a centre and 1 point on a share nine times in ten, but another choice of orbitals often changes a share by 10 to 60% of itself, and typically moves a centre by 0.1 eV, or by 0.3 for an early metal's d and 0.7 for a metal's p."}, "notes": ["Our DFT code projects the states on free atoms' orbitals, made orthogonal by Löwdin's method, and our own script averages over energy, so counts and shares are approximate.", "A shell's centre is the mean energy of the middle 80% of its filled states, over all its element's atoms, and its marks are the means around their 10% and 90% points. Its count includes its share of the bonds, so a formally empty shell has one too.", "Energies are from the Fermi level, and states are counted down to −12 eV, or −17 for V 3d. A shell may have gaps between its marks, so its centre is a mean and needn't be a level. Weight in a distant band can pull a mark far out, and the centre too.", "Densities of states are of both spins, and are converged to about 5%, except beside narrow peaks and in dips. Those at the Fermi level are averaged over about 0.1 eV, so beside a steep edge they take in its tail.", "The rest of the states lies in shells that aren't named, such as most elements' outer s, or in no orbital, as between the atoms. Most metals' empty p shells aren't projected on, so their neighbours' counts and shares take in part of that weight.", "These states are calculated without spin–orbit coupling, which would split Pt 5d.", "The remaining notes are on the crystal's structure and ground state.", "r²SCAN can give a metal moments that are too large, or that the real one lacks, and can choose the wrong order."], "values": {"filled_shells": {"V 3d": {"electrons_per_atom": 3.8, "centre_eV": -2.45, "lower_mark_eV": -5.8, "upper_mark_eV": -0.3}, "Ni 3d": {"electrons_per_atom": 8.7, "centre_eV": -2.12, "lower_mark_eV": -4.4, "upper_mark_eV": -0.6}, "Pt 5d": {"electrons_per_atom": 9.0, "centre_eV": -3.83, "lower_mark_eV": -6.2, "upper_mark_eV": -1.1}}, "states_at_the_fermi_level_per_eV_per_atom": 0.84, "mean_states_per_eV_per_atom_in_ranges_from_the_fermi_level": {"−1.5 to 0 eV": 1.27, "−0.3 to 0 eV": 0.86, "0 to 0.3 eV": 0.94, "0 to 1.5 eV": 0.75}, "shares_at_the_fermi_level_percent": {"Ni 3d": 39, "Pt 5d": 36, "V 3d": 15, "the rest": 10}, "states_at_the_fermi_level_per_eV_per_atom_of_its_element": {"V 3d": 1.24, "Ni 3d": 1.09, "Pt 5d": 0.51}}, "structure": {"cell": {"a": 8.358, "b": 3.854, "c": 8.609, "beta": 91.89}, "sites": [["V", "2e", 0.0563, 0.25, 0.3915], ["Ni", "2e", 0.2543, 0.25, 0.9996], ["Ni", "2e", 0.4489, 0.25, 0.6033], ["Ni", "2e", 0.6504, 0.25, 0.1935], ["Pt", "2e", 0.1518, 0.25, 0.6967], ["Pt", "2e", 0.3623, 0.25, 0.3091], ["Pt", "2e", 0.5429, 0.25, 0.9003], ["Pt", "2e", 0.7461, 0.25, 0.491], ["Pt", "2e", 0.8462, 0.25, 0.7941], ["Pt", "2e", 0.9445, 0.25, 0.0998]], "relaxed_in": "r²SCAN", "starting_structure": "a calculated one from the Alexandria database"}, "ground_state": {"method": "r²SCAN", "program": "our DFT code", "energy_above_hull_meV_per_atom": 33, "magnetic_order": "ferrimagnetic"}, "notes_on_the_results": {"notes": ["Within 1.5 eV of the Fermi level the density of states, per eV and atom and averaged over about 0.1 eV, is highest (1.74) at −1.35 eV. Within 1.5 eV of the Fermi level it is lowest (0.39) at +1.45 eV."]}, "run_times": {"this_property": ["Our DFT code, r²SCAN single point with density of states (20 atoms, 180 k-points, 1,088-point k-mesh for the density of states, spin-polarised): 4.0 min on 16 vCPUs (AMD EPYC)."]}}